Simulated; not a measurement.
{"material": "P4/nmm LaOBr(001) on Im-3m Mo(100)", "what": "A dielectric film's permittivity, and the inverse capacitance of its ideal interface, calculated in r²SCAN+rVV10", "check_against_measurements": "The interface capacitance from this method failed its check against measurements, so it is only an ideal, abrupt interface's and shouldn't be taken for a real device's. On six measured capacitors it did worse than guessing, being about 60 m²/F too low for two of amorphous Al₂O₃, for which sapphire stood in, and from 7 too low to 9 too high for the others. The permittivities were far better than guessing, but also missed the bars that were set beforehand: the static one through a few crystals with soft modes, and the electronic one narrowly.", "cell": {"method": "Both lattices are from r²SCAN+rVV10 in VASP, and the electrode is strained to fit the film. This is the pair's smallest fit, whose faces needn't be those that would grow. The learned potential PET-MAD, with D3's dispersion, relaxed 32 placings and chose the endings and how the two lie. r²SCAN+rVV10 in our DFT code then relaxed the stack to 0.01 eV/Å, within any symmetry that it nearly had, and with the electrode's last 3 Å held where that potential left it. The DFT runs have no spin. It wasn't searched for unstable modes, and nothing tests whether the two would react.", "film": {"bulk_lattice_lengths_A": [4.143, 4.143, 7.401], "atoms": 150, "thickness_between_outer_atoms_A": 35.1, "plane_at_the_interface_before_relaxing": "5 Br"}, "electrode": {"bulk_lattice_lengths_A": [3.149, 3.149, 3.149], "atoms": 56, "thickness_between_outer_atoms_A": 8.9, "plane_at_the_interface_before_relaxing": "8 Mo", "strain_in_the_plane": "+4.0% and +4.0%"}, "shortest_distance_across": "2.58 Å, from the electrode's Mo to the film's Br"}, "definitions": "The permittivity is along the film's normal. For a film of thickness t, 1/C per area is t/(ε ε₀) plus this one interface's inverse capacitance, and a capacitor's other interface adds its own. t counts from where the film would begin if all its atoms had the density of its middle, and each Å by which that plane is moved into the film adds 11.29/ε m²/F. A negative value only means that the film acts thinner than t. The added oxide thickness is the same quantity in Å of SiO₂. The electrode's imperfect screening is included. A small part of that, the Fermi level's rise within its bands, was worked out from its levels outside the program. Here t counts from 1.22 Å above the electrode's highest atom. Our DFT code's own output counts t from the input's dielectric_boundary, midway between the two sides, and lacks that small part, so it prints another value.", "with_relaxed_ions": {"method": "r²SCAN+rVV10, on 3×3 k-points with 0.15 eV of Gaussian smearing. A charged sheet over the film draws in 3×10¹² electrons per cm², and the values come from a straight line through the potential's change in the film. The ions relax in its field, at 0 K, with the film free along its normal and in shear but clamped in its plane. Constant forces cancel those that the first relaxation left.", "program": "Our DFT code (PAW, 500 eV)", "known_error": "The permittivity was a median of 4% from measurements at room temperature, on 39 crystals, but four of the five measured above 30 came out 18 to 110% too high. The inverse capacitance failed its check, and in trials on about 40 stacks a thicker film, a tighter relaxation or an electrode's finer k-mesh moved it by up to 0.8 m²/F, but for one that then fell into another structure. Along one direction, this crystal's permittivity was 37% too high in a stack and 23% in the bulk.", "errors_from_the_lines_bend_and_any_leak_alone": {"permittivity": 0.04, "inverse_capacitance_m2_per_F": 0.06}, "static_permittivity": 11.1, "inverse_interface_capacitance_m2_per_F": -1.3, "added_oxide_thickness_A": -0.4}, "with_frozen_ions": {"method": "r²SCAN+rVV10, on 3×3 k-points with 0.15 eV of Gaussian smearing. A charged sheet over the film draws in 3×10¹² electrons per cm², and the values come from a straight line through the potential's change in the film. The ions are frozen.", "program": "Our DFT code (PAW, 500 eV)", "known_error": "The permittivity was 5% too high on average, against 36 measured crystals. This inverse capacitance wasn't compared with measurements. A k-mesh twice as fine moved it by up to 0.3 m²/F on ten electrodes. VASP repeated it within 0.5 on five of the six stacks that had a value in both codes.", "warnings": ["Some of these results are doubtful; see the notes after them."], "errors_from_the_lines_bend_and_any_leak_alone": {"permittivity": 0.005, "inverse_capacitance_m2_per_F": 0.06}, "electronic_permittivity": 4.27, "inverse_interface_capacitance_m2_per_F": -3.0, "added_oxide_thickness_A": -1.0, "notes_on_the_results": {"warnings": ["The gate stack's results may be far off because 0.7% of the carriers leaked into the film. Try fewer carriers or a smaller smearing width. If the film atoms closest to the channel are conducting, move dielectric_boundary past them."]}}, "bulk_crystal": {"method": "The dielectric response of the film's bulk crystal in r²SCAN+rVV10, along the film's normal, at 0 K and in a fixed cell", "program": "our DFT code", "known_error": "Against measurements, the electronic value was 5% too high on average (41 crystals). The static one was a median of 5% off (43), but up to 60% too high where a mode is soft, and over three times too high in rutile.", "pressure_at_this_lattice_GPa": 0.1, "static_permittivity": 11.1, "electronic_permittivity": 4.27}, "structure": {"about": "As relaxed above. The first 150 atoms are the film's.", "cell_in_the_plane_A": [[4.143, 8.287], [-8.287, 4.143]], "symbols": "Br La O O La Br Br La O O La Br Br La O O La Br Br La O O La Br Br La O O La Br Br La O O La Br Br La O O La Br Br La O O La Br Br La O O La Br Br La O O La Br Br La O O La Br Br La O O La Br Br La O O La Br Br La O O La Br Br La O O La Br Br La O O La Br Br La O O La Br Br La O O La Br Br La O O La Br Br La O O La Br Br La O O La Br Br La O O La Br Br La O O La Br Br La O O La Br Br La O O La Br Mo Mo Mo Mo Mo Mo Mo Mo Mo Mo Mo Mo Mo Mo Mo Mo Mo Mo Mo Mo Mo Mo Mo Mo Mo Mo Mo Mo Mo Mo Mo Mo Mo Mo Mo Mo Mo Mo Mo Mo Mo Mo Mo Mo Mo Mo Mo Mo Mo Mo Mo Mo Mo Mo Mo Mo", "positions_A": "-2.06 4.15 52.22; -4.13 6.22 50.63; -4.13 4.15 49.44; -2.06 6.22 49.44; -2.06 4.15 48.25; -4.13 6.22 46.75; -2.06 4.15 44.71; -4.13 6.22 43.22; -4.13 4.15 42.02; -2.06 6.23 42.02; -2.06 4.15 40.83; -4.13 6.22 39.33; -2.06 4.15 37.30; -4.13 6.22 35.81; -4.13 4.15 34.61; -2.06 6.22 34.61; -2.06 4.15 33.41; -4.13 6.22 31.92; -2.06 4.15 29.89; -4.13 6.22 28.40; -4.13 4.15 27.21; -2.06 6.23 27.21; -2.06 4.15 26.01; -4.13 6.22 24.51; -2.05 4.14 22.50; -4.13 6.22 21.04; -4.13 4.15 19.85; -2.06 6.23 19.85; -2.07 4.16 18.62; -4.13 6.22 17.34; -2.06 8.30 52.22; -4.13 10.37 50.63; -4.13 8.30 49.44; -2.06 10.37 49.44; -2.06 8.30 48.25; -4.13 10.37 46.75; -2.06 8.30 44.71; -4.13 10.37 43.22; -4.13 8.30 42.02; -2.06 10.37 42.02; -2.06 8.30 40.83; -4.13 10.37 39.33; -2.06 8.30 37.30; -4.13 10.37 35.81; -4.13 8.30 34.61; -2.06 10.37 34.61; -2.06 8.30 33.41; -4.13 10.37 31.92; -2.06 8.30 29.89; -4.13 10.37 28.40; -4.13 8.30 27.21; -2.06 10.37 27.21; -2.06 8.30 26.01; -4.14 10.37 24.52; -2.05 8.31 22.50; -4.14 10.37 20.99; -4.14 8.30 19.85; -2.06 10.37 19.79; -2.07 8.29 18.62; -4.07 10.24 17.09; -6.21 4.15 52.22; 0.01 2.08 50.63; -8.28 4.15 49.44; -6.21 6.22 49.44; -6.21 4.15 48.25; 0.01 2.08 46.75; -6.21 4.15 44.71; 0.01 2.08 43.22; 0.01 0.01 42.02; -6.21 6.22 42.02; -6.21 4.15 40.83; 0.01 2.08 39.33; -6.21 4.15 37.30; 0.01 2.08 35.81; 0.01 0.01 34.61; -6.21 6.23 34.61; -6.21 4.15 33.41; 0.01 2.08 31.92; -6.21 4.15 29.89; 0.01 2.08 28.40; 0.01 0.01 27.21; -6.21 6.22 27.21; -6.21 4.15 26.01; 0.01 2.08 24.52; -6.22 4.14 22.50; 0.00 2.08 20.99; 4.14 8.30 19.76; -6.21 6.22 19.85; -6.20 4.16 18.62; 0.14 2.15 17.09; 2.08 4.15 52.22; 0.01 6.22 50.63; 0.01 4.15 49.44; 2.08 6.22 49.44; 2.08 4.15 48.25; 0.01 6.22 46.75; 2.08 4.15 44.71; 0.01 6.22 43.22; 0.01 4.15 42.02; 2.08 6.22 42.02; 2.08 4.15 40.83; 0.01 6.22 39.33; 2.08 4.15 37.30; 0.01 6.22 35.81; 0.01 4.15 34.61; 2.08 6.22 34.61; 2.08 4.15 33.41; 0.01 6.22 31.92; 2.08 4.15 29.89; 0.01 6.23 28.40; 0.01 4.15 27.21; 2.08 6.22 27.21; 2.08 4.15 26.01; 0.01 6.23 24.52; 2.07 4.17 22.50; 0.01 6.23 20.99; 0.01 4.15 19.79; 2.08 6.24 19.76; -6.20 8.29 18.62; -0.12 6.16 17.09; 2.08 8.30 52.22; -4.13 2.08 50.63; 0.01 8.30 49.44; -2.06 2.08 49.44; 2.08 8.30 48.25; -4.13 2.08 46.75; 2.08 8.30 44.71; -4.13 2.08 43.22; 0.01 8.30 42.02; -2.06 2.08 42.02; 2.08 8.30 40.83; -4.13 2.08 39.33; 2.08 8.30 37.30; -4.13 2.08 35.81; 0.01 8.30 34.61; -2.06 2.08 34.61; 2.08 8.30 33.41; -4.13 2.08 31.92; 2.08 8.30 29.89; -4.13 2.08 28.40; 0.01 8.30 27.21; -2.06 2.08 27.21; 2.08 8.30 26.01; -4.13 2.08 24.52; 2.08 8.30 22.48; 0.01 10.36 20.99; 0.02 8.30 19.76; -2.06 2.07 19.76; 2.08 8.30 18.57; -4.20 2.21 17.09; -7.24 5.19 6.00; -5.17 4.15 7.26; -7.24 5.19 8.87; -5.17 4.15 10.38; -7.23 5.20 11.89; -5.18 4.17 13.48; -7.28 5.14 14.78; -5.17 9.33 6.00; -3.10 8.30 7.26; -5.17 9.33 8.87; -3.09 8.30 10.38; -5.16 9.32 11.89; -3.08 8.28 13.48; -5.22 9.37 14.78; -2.06 10.37 6.00; 0.01 9.33 7.26; -2.06 10.37 8.87; 0.00 9.33 10.37; -2.06 10.37 11.92; -0.02 9.28 13.44; -2.06 10.37 14.88; -3.10 3.12 6.00; -1.03 2.08 7.26; -3.10 3.12 8.87; -1.03 2.09 10.37; -3.11 3.13 11.89; -1.07 2.11 13.44; -3.05 3.08 14.78; -4.13 6.22 6.00; -2.06 5.19 7.26; -4.13 6.22 8.87; -2.06 5.19 10.38; -4.13 6.22 11.86; -2.08 5.17 13.48; -4.13 6.22 14.76; -1.03 7.26 6.00; 1.04 6.22 7.26; -1.03 7.26 8.87; 1.05 6.22 10.37; -1.04 7.25 11.89; 1.09 6.20 13.44; -0.99 7.31 14.78; 2.08 8.30 6.00; -4.13 11.40 7.26; 2.08 8.30 8.87; -4.13 11.40 10.37; 2.08 8.30 11.84; -4.11 11.45 13.44; 2.08 8.30 14.68; 0.01 4.15 6.00; -6.21 7.26 7.26; 0.01 4.15 8.87; -6.21 7.26 10.38; 0.01 4.15 11.92; -6.19 7.27 13.48; 0.01 4.15 14.88"}, "run_times": ["structure search with the learned potential PET-MAD and D3 (206 atoms): 260 s on 16 vCPUs (AMD EPYC).", "r²SCAN+rVV10 relaxation of the stack in our DFT code (206 atoms): 1,199 s on 16 vCPUs (AMD EPYC).", "r²SCAN+rVV10 gating of the stack with frozen ions in our DFT code (206 atoms): 526 s on 32 vCPUs (AMD EPYC).", "r²SCAN+rVV10 gating of the stack with relaxed ions in our DFT code (206 atoms): 1,187 s on 60 vCPUs (AMD EPYC).", "r²SCAN+rVV10 dielectric response of the bulk crystal in our DFT code (6 atoms): 66 s on 16 vCPUs (Intel Xeon)."]}